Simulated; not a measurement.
{"formula": "Sn4Se3S", "space_group": "Pm", "property": "Raman spectrum", "method": {"name": "harmonic modes at Γ, from force constants by displacements in r²SCAN+rVV10, and Born charges and Raman tensors by perturbation theory in r²SCAN, with Placzek's formula for a powder's areas at 532 nm and 300 K, off resonance", "program": "The DFT code, with our own scripts for the modes, their symmetries and their areas", "known_error": "In our tests on 40 insulators, half of 110 measured Raman lines were met within 1.4%, and nine in ten within 7%; the line of largest area was the one that is measured strongest in 8 of 10 crystals (whose spectra we took from memory), and no efficiency was set against a measured one."}, "notes": ["Strongest means of largest area. Widths aren't calculated, and a narrow line may stand taller.", "Only a few kinds of bond are examined in naming a mode's motion, so it may also stretch others.", "Stability away from Γ wasn't calculated.", "The values leave out spin–orbit coupling."], "caution": "Some of these results are doubtful; see the notes after them.", "values": {"lines_allowed_by_symmetry": 21, "strongest_line_cm-1": 153, "strongest_line_percent_of_area": 30, "strongest_line_efficiency_1e-9_per_cm_per_sr": 43000, "total_efficiency_1e-9_per_cm_per_sr": 140000, "lines": [{"frequency_cm-1": 36, "symmetry": "A′", "area_percent_of_strongest": null, "kinetic_energy_and_motion": "Sn 73%, Se 23%"}, {"frequency_cm-1": 38, "symmetry": "A″", "area_percent_of_strongest": null, "kinetic_energy_and_motion": "Sn 67%, Se 30%"}, {"frequency_cm-1": 54, "symmetry": "A″", "area_percent_of_strongest": 2, "kinetic_energy_and_motion": "Sn 82%, Se 17%"}, {"frequency_cm-1": 55, "symmetry": "A′", "area_percent_of_strongest": 3, "kinetic_energy_and_motion": "Sn 70%, Se 26%"}, {"frequency_cm-1": 62, "symmetry": "A″", "area_percent_of_strongest": 31, "kinetic_energy_and_motion": "Sn 88%"}, {"frequency_cm-1": 63, "symmetry": "A′", "area_percent_of_strongest": 2, "kinetic_energy_and_motion": "Sn 75%, Se 24%"}, {"frequency_cm-1": 73, "symmetry": "A′", "area_percent_of_strongest": 30, "kinetic_energy_and_motion": "Sn 66%, Se 33%"}, {"frequency_cm-1": 82, "symmetry": "A′", "area_percent_of_strongest": 4, "kinetic_energy_and_motion": "Sn 74%, Se 23%"}, {"frequency_cm-1": 86, "symmetry": "A′", "area_percent_of_strongest": 7, "kinetic_energy_and_motion": "Sn 75%, Se 16%"}, {"frequency_cm-1": 122, "symmetry": "A″", "area_percent_of_strongest": 17, "kinetic_energy_and_motion": "Se 60%, Sn 39%; stretches Sn–Se"}, {"frequency_cm-1": 130, "symmetry": "A″", "area_percent_of_strongest": 49, "kinetic_energy_and_motion": "Se 66%, Sn 33%; stretches Sn–Se"}, {"frequency_cm-1": 135, "symmetry": "A′", "area_percent_of_strongest": 24, "kinetic_energy_and_motion": "Se 61%, Sn 38%; stretches Sn–Se"}, {"frequency_cm-1": 141, "symmetry": "A″", "area_percent_of_strongest": 3, "kinetic_energy_and_motion": "Se 80%, Sn 20%; stretches Sn–Se"}, {"frequency_cm-1": 147, "symmetry": "A′", "area_percent_of_strongest": 17, "kinetic_energy_and_motion": "Se 51%, Sn 49%; stretches Sn–Se"}, {"frequency_cm-1": 150, "symmetry": "A′", "area_percent_of_strongest": 17, "kinetic_energy_and_motion": "Se 78%, Sn 22%; stretches Sn–Se"}, {"frequency_cm-1": 153, "symmetry": "A′", "area_percent_of_strongest": 100, "kinetic_energy_and_motion": "Se 58%, Sn 42%; stretches Sn–Se"}, {"frequency_cm-1": 160, "symmetry": "A′", "area_percent_of_strongest": 5, "kinetic_energy_and_motion": "Se 72%, Sn 27%; stretches Sn–Se"}, {"frequency_cm-1": 175, "symmetry": "A′", "area_percent_of_strongest": 7, "kinetic_energy_and_motion": "Se 62%, Sn 29%; stretches Sn–Se"}, {"frequency_cm-1": 187, "symmetry": "A″", "area_percent_of_strongest": 4, "kinetic_energy_and_motion": "S 87%; stretches Sn–S"}, {"frequency_cm-1": 214, "symmetry": "A′", "area_percent_of_strongest": 9, "kinetic_energy_and_motion": "S 79%, Sn 17%; stretches Sn–S"}, {"frequency_cm-1": 253, "symmetry": "A′", "area_percent_of_strongest": 2, "kinetic_energy_and_motion": "S 79%, Sn 16%; stretches Sn–S"}], "optical_modes_by_where_symmetry_allows_them": {"Raman and infrared": "14A′ + 7A″"}, "mean_electronic_permittivity": 14.45}, "structure": {"cell": {"a": 4.559, "b": 4.079, "c": 11.425, "beta": 90.15}, "sites": [["Sn", "1a", 0, 0, 0], ["Sn", "1a", 0.2405, 0, 0.502], ["Sn", "1b", 0.4662, 0.5, 0.2595], ["Sn", "1b", 0.7451, 0.5, 0.7711], ["Se", "1a", 0.3438, 0, 0.7416], ["Se", "1a", 0.8715, 0, 0.2362], ["Se", "1b", 0.8398, 0.5, 0.5332], ["S", "1b", 0.3674, 0.5, 0.0335]], "relaxed_in": "r²SCAN+rVV10", "starting_structure": "a calculated one from the Open Quantum Materials Database"}, "ground_state": {"method": "r²SCAN+rVV10", "program": "dft", "energy_above_hull_meV_per_atom": 3, "magnetic_order": "none"}, "notes_on_the_results": {"notes": ["Its lines under 50 cm⁻¹ aren't counted among the strongest, in the shares or in the efficiencies. They lie close to the laser's own line, and their areas go nearly as the inverse square of an unsure frequency. As calculated, and in percent of the strongest line above 50 cm⁻¹, those areas are 38 at 36 and 14 at 38 cm⁻¹.", "In the vibration at 153 cm⁻¹, with the largest move of an atom taken as 0.1 Å, the first-order changes of length include −0.02 to +0.11 Å for Sn–Se (2.75 to 2.78 Å long, and changing most at 2.76).", "For the three strongest lines above 50 cm⁻¹, the sites with at least 15% of the kinetic energy are: Se2 (35%) and Sn3 (20%) in the A′ line at 153 cm⁻¹; Se2 (51%) and Sn3 (23%) in the A″ line at 130 cm⁻¹; Sn1 (46%) and Sn3 (21%) in the A″ line at 62 cm⁻¹. An element's sites are numbered in the structure's order.", "With a least direct gap of only 1.16 eV in r²SCAN+rVV10, the Raman strengths are rough, and in our test a gap of 1.2 eV gave ZnO the wrong strongest line. They grow fast as a gap narrows, so any error in the gap shows in them, and a laser of 2.33 eV that is near the real gap, or above it, gives other strengths, by resonance.", "Polar modes are given at their transverse frequencies, with only the Raman area that is scattered within about 15 cm⁻¹ of those. Their longitudinal and oblique waves scatter at other frequencies, up to 272 cm⁻¹, and are left out of the lines, the total and the shares.", "The remaining notes are on the crystal's structure and ground state.", "At its size, the gap in r²SCAN+rVV10 is typically 20 to 40% too narrow, by our tests, and can be under half the real one."]}, "run_times": {"this_property": ["r²SCAN+rVV10 finite-difference Γ-point phonons with their ground state (8 atoms, 100 k-points): 2.0 min on 16 vCPUs (Intel Xeon).", "r²SCAN DFPT permittivity and Born charges with their ground state (8 atoms, 100 k-points, 440-point k-mesh for the density and further k-points of its own for the field's response): 2.4 min on 16 vCPUs (AMD EPYC).", "r²SCAN DFPT Raman tensors and χ⁽²⁾ with their ground state (8 atoms, 60 k-points, 1,344-point k-mesh for the density and further k-points of its own for the field's response): 40 min on 16 vCPUs (AMD EPYC).", "Together these used 12 vCPU-hours."]}}